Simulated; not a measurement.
{"defect": "Ti in place of Si", "passivant": "H", "place": "3.4 Å into the Si₀.₇₅Ge₀.₂₅ from interface 1, strained Si₀.₇₅Ge₀.₂₅(001) under SiO₂", "stack": "SiO₂ on strained Si₀.₇₅Ge₀.₂₅(001)", "series": ["H beside an impurity on one Si site of Si₀.₇₅Ge₀.₂₅ (at Si88) in a stack of SiO₂ on strained Si₀.₇₅Ge₀.₂₅(001), by the impurity"], "model": "The clean cell has 208 atoms and is 10.9 × 10.9 Å in the plane. It repeats 18 Å of Si₀.₇₅Ge₀.₂₅ and 12 Å of amorphous SiO₂, with no vacuum. In the plane the Si₀.₇₅Ge₀.₂₅ has r²SCAN's lattice constant of Si (a = 5.444 Å). The alloy is ordered, but its atoms that bond to the film's anions are all Si, and so are those that bear H. Its band edges are those of a 16-atom cell of another order, which in r²SCAN lay within 0.06 eV (about 10% of the gap) of the mean of six random 64-atom ones. The film is one small, fully bonded network of about 2.2 g/cm³, which stands in for the glass. The channel's atoms with one, two and three bonds to O number 2, 5 and 2 at interface 1, and 2, 5 and 0 at interface 2. The cell has the bonds of a model of SiO₂ on Si(001). That is one of 48 networks that were annealed by switching bonds under a model of springs, with six H atoms on chosen sorts of site. The learned potential PET-MAD relaxed the lowest, and r²SCAN chose among eight for a low energy, a clean gap, a small field in the channel and a usual density. The cell was aged until 47 anneals and pushes with PET-MAD proposed nothing that r²SCAN put 0.01 eV lower. r²SCAN then relaxed its atoms and its period. A real interface has many local structures, and this is only one. The disorder of so small a cell leaves a built-in field of about 0.5 V/nm in the film, in HSE06, which shifts its levels with depth. The alloy's order has two planes of pure Si and two of half Ge in turn, which a trend with depth will follow. The three planes beside interface 2 have no Ge.", "method": "Plane-wave PAW DFT in our DFT code, with waves that fade out about a cutoff of 510 eV and end at 561, the one k-point (¼, ¼, ¼) and 0.01 eV of Gaussian smearing. The meta-GGA r²SCAN and the screened hybrid HSE06 each relaxed all the atoms, at a fixed lattice. The learned potential PET-MAD, which knows no charge, relaxed 46 starts of the bare defect and 120 with the passivant, and proposed their forms. Rough neutral single points, and then the relaxed states' orbitals, suggested which charges could be stable with the Fermi level between about -0.3 and 1.2 eV on HSE06's scale below. No charge past ±4 was tried, nor past ±2 in a cell that differs from the clean one only by an O atom or an added H. r²SCAN relaxed the likeliest forms, and any that were built by rule, with the charge +2, +1, 0, −1, −2, −3 or −4 when bare and +3, +2, +1, 0, −1, −2, −3 or −4 with the passivant. In each charge that the bare defect or the passivated one held, it also relaxed any new form among the lowest two that another learned potential found from those forms and 32 or more distortions. For the bare and the passivated defect that search had two rounds, whose starts and forms are counted together, repeats included. The second had more and other distortions, and handed up to twice as many forms to r²SCAN. HSE06 relaxed the lowest of them, and further starts. Each charge's lowest state was then solved again with a free spin and a search for lower electronic states. A charge counts only if it stays at the defect, and its periodic images are removed by this study's own solution of Komsa and Pasquarello's model for layered dielectrics. The single points are only of the charges that HSE06 holds. So small a cell can't show a shallow level. A layer's band edges are calculated apart, in the same functional on a k-mesh, and lined up by the potential at its inner atoms. They are the bulk material's, and lack a thin layer's confinement, though a monolayer's are those of the lone sheet. A crystal's have r²SCAN's shift from spin–orbit coupling, which nothing else has, and a glass's lie in the tails of its bands. No energy has vibrations or temperature.", "known_errors": "Against 10 measured activation energies of H₂'s reaction with dangling bonds and of the H's loss, with zero-point terms, HSE06 was 0.35 eV off on average (16% of their size). That missed our marks, but beat predicting no change between like cases. The others' mean misses were: HISS 0.36 eV (17%), r²SCAN 0.39 eV (18%). At the Si and Ge of a channel, its barriers counted from H₂ in the gas were on average 0.33 eV too low (21%), and its energies to free an H atom 0.48 eV too high (18%). Some of the measured barriers count from H₂ dissolved in the oxide, which could move that first error by 0.1 eV (6%) either way. Those are all in Si, SiGe, SiC or SiO₂, and no other material's, passivant's or step's energy was checked. r²SCAN's anharmonic X–H stretches were on average 2.6% from 12 measured ones, some of them on free surfaces. That failed our check, as it did no better between like cases than predicting no change. Against 10 measured levels of dangling bonds at Si and SiC under SiO₂, HSE06 was 0.58 eV off on average (28% of the gap). That failed our check, as it did no better between like cases than predicting no change. On Si its +1/0 levels were on average 0.31 eV too low (28%), and its 0/−1 levels 0.13 eV too high (12%). On SiC those of a C adatom over a second-layer C, which may not be the measured centre, were 2.01 eV too high (62%). Against 46 measured levels of main-group defects in bulk crystals, placed in the middle of such stacks' channels, HSE06 gave a value for 43, and was 0.13 eV off on average (7% of the gap). That missed our marks, but beat predicting no change between like cases. Against 24 measured levels of transition metals placed likewise, HSE06 was 0.18 eV off on average (13% of the gap). That passed our check. Against 9 measured levels in insulators, which are less surely assigned, HSE06 gave a value for 7, and was 0.54 eV off on average (8% of the insulator's calculated gap), mostly too low. That missed our marks, but beat predicting no change between like cases. Against 36 measured valence offsets at insulators, HSE06 was 0.73 eV off on average (36% of their size), mostly too low. That missed our marks, but beat predicting no change between like cases. HSE06's isotropic hyperfine couplings were a median of 22% from 9 measured ones. That missed our marks, but beat predicting no change between like cases. A 4×4 k-mesh moved r²SCAN's formation energies of seven defects by up to 0.03 eV (about 1%) in a stack on Si that is 12 Å wide, and a Si vacancy's by 0.18 eV (about 5%) in one of 11 Å. The search for forms had one round unless the method says two, and it can miss a lower one, above all in a glass. After one round, a harder search put some charge over 0.1 eV lower in r²SCAN in 18 of 70 random defects, by 0.55 eV on average (19% of those formation energies) and up to 1.3. After two, a third round did so in 8 of 50 others, by 0.47 eV on average (23% of those formation energies) and up to 1.0. A state with fewer than two unpaired electrons had our DFT code's light search for lower electronic states, and its standard one lowered none of 180 such states. In 139 defects, VASP's r²SCAN levels on the same structures differed by 0.02 eV on average (0.8% of the first layer's HSE06 gap). In 73 cases drawn at random, a wider search from another seed found a passivated form over 0.1 eV lower in r²SCAN for 21, by up to 3.44 eV (74% of its binding energy). In 69 cases, VASP's r²SCAN binding energy on the same structures differed by 0.03 eV on average (0.5%).", "notes": ["In HSE06's charge +1 and 0 the passivant isn't bonded to Ti209, as it is in the rest. A level between the two sorts moves the passivant, which may have a barrier.", "The lone interstitial: In HSE06's charge +1 it brings the new bonds Si55–H209 and Ge61–H209. In HSE06's charge −1 it brings the new bond Si64–H209.", "Bare: In HSE06 these atoms have left their sites in the clean stack, by up to 2.7 Å: in charge +1 and 0, Ti209 and Ge91. The energies and levels of such a charge include that rearrangement.", "With the passivant: In HSE06 these atoms have left their sites in the clean stack, by up to 2.2 Å: in charge +1 and 0, Ti209. The energies and levels of such a charge include that rearrangement."], "conventions": "Edges, levels and orbitals count from each functional's own valence edge of Si₀.₇₅Ge₀.₂₅, where that layer comes nearest to the bare defect, though a lone interstitial inside that layer counts from the edge at its own place. A built-in field makes that edge vary with depth, which moves any energy that changes the charge. A binding energy is what it takes to remove the passivant, and a reaction energy is negative where passivation gives energy off. An energy at an edge or at mid-gap has the Fermi level there in Si₀.₇₅Ge₀.₂₅, and each defect in its lowest held charge. Atoms keep their numbers in the clean stack, added ones follow those, and z runs across the layers. Each near atom is at its periodic image nearest the defect, so a bond may cross the cell's edge. An IAO charge is an atom's charge in our DFT code's intrinsic atomic orbitals.", "band_edges_eV": {"HSE06": {"Si₀.₇₅Ge₀.₂₅": {"valence": 0.0, "conduction": 0.91}, "amorphous SiO₂": {"valence": -3.73, "conduction": 3.74}}, "HISS": {"Si₀.₇₅Ge₀.₂₅": {"valence": 0.0, "conduction": 1.17}, "amorphous SiO₂": {"valence": -4.26, "conduction": 4.29}}, "TASK": {"Si₀.₇₅Ge₀.₂₅": {"valence": 0.0, "conduction": 0.84}, "amorphous SiO₂": {"valence": -3.55, "conduction": 4.94}}, "r²SCAN": {"Si₀.₇₅Ge₀.₂₅": {"valence": 0.0, "conduction": 0.57}, "amorphous SiO₂": {"valence": -3.13, "conduction": 3.23}}, "G₀W₀ from HSE06, in the bulk crystal, on HSE06's scale, with no like correction to the defect's levels": {"known_error": "G₀W₀'s edges aren't shown to be better than the hybrids'. It has no vertex terms or vibrations, its gap of Si is 1.41 eV, or 26% over the 1.12 measured at room temperature, and a start from r²SCAN made seven crystals' gaps 6 to 15% narrower.", "Si₀.₇₅Ge₀.₂₅": {"valence": -0.55, "conduction": 0.63}}}, "binding_energy_eV": {"against a free H atom": {"with both in charge +1": {"HSE06": 2.18, "HISS": 2.19, "r²SCAN": 2.37}, "with both in charge 0": {"HSE06": 2.04, "HISS": 2.29, "r²SCAN": 2.15}, "with both in charge −1": {"HSE06": 2.33, "HISS": 2.14, "r²SCAN": 2.47}, "at the valence edge": {"HSE06": 2.18, "HISS": 2.19, "r²SCAN": 2.26}, "at mid-gap": {"HSE06": 2.04, "HISS": 2.23, "r²SCAN": 2.18}, "at the conduction edge": {"HSE06": 2.33, "HISS": 2.14, "r²SCAN": 2.47}}, "against interstitial H, as found at one place 8.3 Å into the Si₀.₇₅Ge₀.₂₅": {"at the valence edge, where HSE06 gives that the charge +1": {"HSE06": 1.02, "r²SCAN": 1.21}, "at mid-gap, where HSE06 gives that the charge −1": {"HSE06": 1.34, "r²SCAN": 1.34}, "at the conduction edge, where HSE06 gives that the charge −1": {"HSE06": 1.16, "r²SCAN": 1.34}}}, "reaction_energy_at_mid-gap_eV": {"exchanging atoms with H₂ molecules": {"HSE06": 0.22, "HISS": 0.03, "r²SCAN": 0.15}}, "effect on the gap of Si₀.₇₅Ge₀.₂₅": {"bare, it has a deep level in the gap; with the passivant, it has a deep level in the gap": ["HSE06", "HISS", "TASK"], "bare, it is neutral across the gap; with the passivant, it has a deep level in the gap": ["r²SCAN"]}, "lowest_held_charges_as_the_Fermi_level_rises_through_that_gap": {"bare": {"HSE06": ["+1", "0", "−1"], "HISS": ["+1", "0", "−1"], "TASK": ["0", "−1"], "r²SCAN": ["0"]}, "passivated": {"HSE06": ["+1", "0", "−1"], "HISS": ["+1", "0", "−1"], "TASK": ["+1", "0", "−1"], "r²SCAN": ["+1", "0", "−1"]}}, "charge_transition_levels_eV": {"bare": {"+1/0": {"HSE06": 0.09, "HISS": 0.32, "TASK": -0.12, "r²SCAN": -0.11}, "0/−1": {"HSE06": 0.83, "HISS": 0.53, "TASK": 0.31, "r²SCAN": 0.58}}, "passivated": {"+1/0": {"HSE06": 0.22, "HISS": 0.22, "TASK": 0.07, "r²SCAN": 0.11}, "0/−1": {"HSE06": 0.54, "HISS": 0.68, "TASK": 0.2, "r²SCAN": 0.26}}}, "agreement_of_the_functionals": {"spread_of_the_binding_energy_at_mid-gap": "0.19 eV, or 9% of HSE06's binding energy", "all_give_the_reaction_with_the_elements_one_sign": true}, "bare_at_mid-gap_in_HSE06": [{"charge": "0", "net_spin_moment_mu_B": 0, "atoms": [{"atom": "Ti209", "bonds_angstrom": {"Si76": 2.424, "Si99": 2.461, "Si92": 2.463, "Si81": 2.548, "Ge91": 2.562, "Si75": 2.679, "Si83": 2.919, "Si84": 2.932, "Ge67": 2.979}, "iao_charge": 0.53}, {"atom": "Si76", "bonds_angstrom": {"Si66": 2.329, "Si84": 2.392, "Ti209": 2.424, "Ge67": 2.443}, "bond_angles_degrees": [75.0, 75.5, 106.3, 108.4, 110.5, 171.4], "iao_charge": -0.09, "iao_charge_in_the_clean_stack": 0.02}, {"atom": "Si81", "bonds_angstrom": {"Si102": 2.368, "Si73": 2.386, "Si90": 2.403, "Ti209": 2.548}, "bond_angles_degrees": [95.2, 98.1, 112.6, 112.7, 113.8, 120.3], "iao_charge": -0.15, "iao_charge_in_the_clean_stack": -0.04}, {"atom": "Ge91", "bonds_angstrom": {"Si80": 2.416, "Si96": 2.427, "Si75": 2.505, "Ti209": 2.562}, "bond_angles_degrees": [63.8, 97.6, 104.3, 104.6, 122.9, 132.0], "iao_charge": -0.23, "iao_charge_in_the_clean_stack": -0.21}, {"atom": "Si99", "bonds_angstrom": {"O190": 1.621, "O208": 1.641, "Ti209": 2.461, "Si92": 2.601}, "bond_angles_degrees": [58.2, 101.4, 104.2, 108.1, 122.8, 132.3], "iao_charge": 0.96, "iao_charge_in_the_clean_stack": 1.11}, {"atom": "Si102", "bonds_angstrom": {"H109": 1.484, "Si97": 2.318, "Si94": 2.332, "Si81": 2.368}, "bond_angles_degrees": [92.6, 110.4, 110.5, 112.4, 112.5, 116.1], "iao_charge": -0.04, "iao_charge_in_the_clean_stack": 0.02}], "new_bonds_angstrom": {"Ge67–Ti209": 2.98, "Si75–Ge91": 2.5, "Si75–Ti209": 2.68, "Si76–Ti209": 2.42, "Si80–Ge91": 2.42, "Si81–Si102": 2.37, "Si81–Ti209": 2.55, "Si83–Ti209": 2.92, "Si84–Ti209": 2.93, "Ge91–Si96": 2.43, "Ge91–Ti209": 2.56, "Si92–Ti209": 2.46, "Si99–Ti209": 2.46}, "broken_bonds_angstrom": {"Si76–Si81": 2.94, "Si81–Ge91": 3.44, "Ge91–Si99": 3.76, "Ge91–Si102": 3.71}, "largest_move_of_a_host_atom_angstrom": {"within 5 Å": 2.19, "beyond": 0.16}, "localised_orbitals": [{"eV": -0.29, "spin": "both", "filling": 1.0, "share_on_the_near_atoms": 0.7, "largest_shares": {"Ti209": 0.26, "Si76": 0.1, "Si81": 0.08, "Si84": 0.05}}, {"eV": 1.13, "spin": "both", "filling": 0.0, "share_on_the_near_atoms": 0.51, "largest_shares": {"Ti209": 0.22, "Ge91": 0.04, "Si75": 0.03}}], "included_correction_for_periodic_images_eV": 0.0}], "passivated_in_HSE06": [{"charge": "+1", "net_spin_moment_mu_B": 0, "atoms": [{"atom": "Ti209", "bonds_angstrom": {"Si80": 2.477, "Si75": 2.482, "Ge91": 2.523, "Si70": 2.576, "Si81": 2.582, "Ge67": 2.601, "Si73": 2.908, "Si76": 2.96, "Ge59": 2.968}, "iao_charge": 0.73}, {"atom": "H210", "bonds_angstrom": {"Si96": 1.482}, "iao_charge": -0.07}], "new_bonds_angstrom": {"Ge59–Ti209": 2.97, "Ge67–Ti209": 2.6, "Si70–Ti209": 2.58, "Si73–Ti209": 2.91, "Si75–Ti209": 2.48, "Si76–Ti209": 2.96, "Si80–Ti209": 2.48, "Si81–Ti209": 2.58, "Ge91–Ti209": 2.52, "Si96–H210": 1.48}, "largest_move_of_a_host_atom_angstrom": {"within 5 Å": 0.24, "beyond": 0.16}, "localised_orbitals": [{"eV": 0.5, "spin": "both", "filling": 0.0, "share_on_the_near_atoms": 0.65, "largest_shares": {"Ti209": 0.3, "Si75": 0.05}}, {"eV": 0.58, "spin": "both", "filling": 0.0, "share_on_the_near_atoms": 0.7, "largest_shares": {"Ti209": 0.37}}], "included_correction_for_periodic_images_eV": 0.02}, {"charge": "0", "net_spin_moment_mu_B": 1, "atoms": [{"atom": "Ti209", "bonds_angstrom": {"Si75": 2.467, "Si80": 2.53, "Ge91": 2.531, "Si81": 2.582, "Ge67": 2.618, "Si70": 2.628, "Si76": 2.901, "Si73": 2.926, "Ge59": 2.975}, "iao_charge": 0.67}, {"atom": "H210", "bonds_angstrom": {"Si96": 1.48}, "iao_charge": -0.06}], "new_bonds_angstrom": {"Ge59–Ti209": 2.97, "Ge67–Ti209": 2.62, "Si70–Ti209": 2.63, "Si73–Ti209": 2.93, "Si75–Ti209": 2.47, "Si76–Ti209": 2.9, "Si80–Ti209": 2.53, "Si81–Ti209": 2.58, "Ge91–Ti209": 2.53, "Si96–H210": 1.48}, "largest_move_of_a_host_atom_angstrom": {"within 5 Å": 0.22, "beyond": 0.14}, "hirshfeld_spins": {"Ti209": 0.75}, "hyperfine_couplings_MHz": [{"atom": "Si62", "isotope": "Si-29", "isotropic": -48.2, "principal_values": [-52.7, -46.0, -45.7]}, {"atom": "Si70", "isotope": "Si-29", "isotropic": 30.0, "principal_values": [24.9, 31.3, 33.7]}, {"atom": "Ti209", "isotope": "Ti-47", "isotropic": 11.5, "principal_values": [-2.8, 10.6, 26.6]}, {"atom": "Si73", "isotope": "Si-29", "isotropic": -3.4, "principal_values": [-11.8, 0.6, 1.0]}], "localised_orbitals": [{"eV": -0.09, "spin": "up", "filling": 1.0, "share_on_the_near_atoms": 0.7, "largest_shares": {"Ti209": 0.35, "Si80": 0.07, "Si70": 0.06}}], "included_correction_for_periodic_images_eV": 0.0, "near_atoms_angstrom": {"H210": [-0.97, 0.84, 1.03], "Ti209": [0.97, -0.84, -1.03], "Ge91": [1.09, -1.0, 1.5], "Si80": [-1.55, -0.94, -1.15], "Si75": [0.93, 1.62, -1.24], "Si96": [-1.83, 1.85, 1.68], "Si81": [2.56, -2.47, 0.18], "Si70": [-0.4, -2.44, -2.6], "Si85": [-2.92, -2.27, 0.21], "Ge67": [2.54, 0.45, -2.69], "Si73": [1.08, -3.75, -1.22], "Si76": [3.86, -1.01, -1.2], "Ge59": [1.06, -1.04, -3.99], "Si87": [-3.09, 3.09, 0.16], "Si104": [-0.56, 3.35, 2.86], "Ge95": [-4.17, -0.7, 1.56], "Si89": [0.94, 4.29, 1.31], "Ge103": [-3.12, 0.74, 3.32], "O196": [0.06, 2.56, 4.15]}}, {"charge": "−1", "net_spin_moment_mu_B": 0, "atoms": [{"atom": "Ti209", "bonds_angstrom": {"H210": 1.728, "Si80": 2.518, "Ge91": 2.524}, "bond_angles_degrees": [107.3, 122.7, 129.5], "iao_charge": 0.82}, {"atom": "H210", "bonds_angstrom": {"Ti209": 1.728}, "iao_charge": -0.18}], "new_bonds_angstrom": {"Si80–Ti209": 2.52, "Ge91–Ti209": 2.52, "Ti209–H210": 1.73}, "largest_move_of_a_host_atom_angstrom": {"within 5 Å": 0.17, "beyond": 0.2}, "localised_orbitals": [{"eV": -0.4, "spin": "both", "filling": 1.0, "share_on_the_near_atoms": 0.51, "largest_shares": {"Ti209": 0.22, "Si96": 0.07, "Si75": 0.07, "Ge67": 0.06}}], "included_correction_for_periodic_images_eV": 0.02}], "hydrogen's_vibrations_in_r²SCAN": {"charge": "0", "stretches_with_only_that_bond's_atoms_moving_per_cm": [{"bond": "Si96–H210", "length_angstrom": 1.478, "with_H": {"harmonic": 2225, "anharmonic_fundamental": 2144}, "with_D": {"harmonic": 1601, "anharmonic_fundamental": 1559}}], "harmonic_modes_of_its_H_with_all_other_atoms_held_per_cm": [552, 598, 2189], "their_zero_point_energy_eV": {"H": 0.207, "D": 0.146}}, "higher_forms_with_the_passivant": {"charge +1": {"r²SCAN": [{"eV_higher": 0.37, "net_spin_moment_mu_B": 0, "new_bonds_angstrom": {"Si80–H210": 1.64, "Si85–Ti209": 3.03, "Ge91–Ti209": 2.47, "Si96–Ti209": 2.47, "Ti209–H210": 1.8}}, {"eV_higher": 0.49, "net_spin_moment_mu_B": 0, "new_bonds_angstrom": {"Si80–Ti209": 2.43, "Ge91–Ti209": 2.48, "Si96–H210": 1.62, "Ti209–H210": 1.8}}, {"eV_higher": 0.62, "net_spin_moment_mu_B": 0, "new_bonds_angstrom": {"Si75–Ti209": 2.46, "Si80–Ti209": 2.44, "Ge91–Ti209": 2.75, "Si96–H210": 1.57, "Ti209–H210": 1.84}}, {"eV_higher": 0.76, "net_spin_moment_mu_B": 0, "new_bonds_angstrom": {"Ge67–Ti209": 2.98, "Si75–Ge91": 2.5, "Si75–Ti209": 2.65, "Si76–Ti209": 2.43, "Si80–Ge91": 2.42, "Si81–Si102": 2.38, "Si81–Ti209": 2.58, "Si83–Ti209": 2.91, "Si84–Ti209": 2.92, "Ge91–Si96": 2.43, "Ge91–Ti209": 2.56, "Si92–Ti209": 2.49, "Si99–Ti209": 2.43, "O208–H210": 0.98}, "broken_bonds_angstrom": {"Si76–Si81": 2.94, "Si81–Ge91": 3.46, "Ge91–Si99": 3.67, "Ge91–Si102": 3.74}}, {"eV_higher": 0.82, "net_spin_moment_mu_B": 0, "new_bonds_angstrom": {"Si75–Ti209": 2.46, "Si80–Ti209": 2.47, "Ge91–H210": 1.65, "Si96–Ti209": 2.7, "Ti209–H210": 1.87}}, {"eV_higher": 1.16, "net_spin_moment_mu_B": 0, "new_bonds_angstrom": {"Ge67–Ti209": 2.99, "Si75–Ge91": 2.51, "Si75–Ti209": 2.63, "Si76–Ti209": 2.44, "Si80–Ge91": 2.4, "Si81–Si102": 2.39, "Si81–Ti209": 2.6, "Si83–Ti209": 2.87, "Si84–Ti209": 2.95, "Ge91–Si96": 2.42, "Ge91–Ti209": 2.55, "Si92–Ti209": 2.48, "Si99–Ti209": 2.43, "O190–H210": 0.98}, "broken_bonds_angstrom": {"Si76–Si81": 2.9, "Si81–Ge91": 3.5, "Ge91–Si99": 3.78, "Ge91–Si102": 3.75}}]}, "charge 0": {"HSE06": [{"eV_higher": 0.24, "net_spin_moment_mu_B": 1, "new_bonds_angstrom": {"Si75–Ti209": 2.49, "Si80–Ti209": 2.54, "Ge91–Ti209": 2.51, "Si96–H210": 1.6, "Ti209–H210": 1.77}}], "r²SCAN": [{"eV_higher": 0.15, "net_spin_moment_mu_B": 1, "new_bonds_angstrom": {"Si75–Ti209": 2.49, "Si80–Ti209": 2.54, "Ge91–Ti209": 2.5, "Si96–H210": 1.63, "Ti209–H210": 1.77}}, {"eV_higher": 0.21, "net_spin_moment_mu_B": 1, "new_bonds_angstrom": {"Si75–Ti209": 2.57, "Si80–Ti209": 2.48, "Ge91–Ti209": 2.5, "Si96–H210": 1.67, "Ti209–H210": 1.76}}, {"eV_higher": 0.26, "net_spin_moment_mu_B": 1, "new_bonds_angstrom": {"Si75–Ti209": 2.5, "Si80–H210": 1.62, "Ge91–Ti209": 2.53, "Si96–Ti209": 2.49, "Ti209–H210": 1.77}}, {"eV_higher": 0.38, "net_spin_moment_mu_B": 1, "new_bonds_angstrom": {"Si75–Ti209": 2.51, "Si80–Ti209": 2.51, "Ge91–H210": 1.71, "Si96–Ti209": 2.53, "Ti209–H210": 1.82}}]}, "charge −1": {"HSE06": [{"eV_higher": 0.38, "net_spin_moment_mu_B": 2, "new_bonds_angstrom": {"Ge59–Ti209": 2.93, "Ge67–Ti209": 2.58, "Si70–Ti209": 2.58, "Si73–Ti209": 2.85, "Si75–Ti209": 2.51, "Si76–Ti209": 2.88, "Si80–Ti209": 2.51, "Si81–Ti209": 2.56, "Ge91–Ti209": 2.56, "Si96–H210": 1.48}}], "r²SCAN": [{"eV_higher": 0.1, "net_spin_moment_mu_B": 0, "new_bonds_angstrom": {"Si75–Ti209": 2.53, "Ge91–Ti209": 2.51, "Ti209–H210": 1.72}}, {"eV_higher": 0.21, "net_spin_moment_mu_B": 0, "new_bonds_angstrom": {"Si75–Ti209": 2.52, "Si80–Ti209": 2.55, "Ge91–Ti209": 2.47, "Ti209–H210": 1.74}}, {"eV_higher": 0.38, "net_spin_moment_mu_B": 2, "new_bonds_angstrom": {"Ge59–Ti209": 2.95, "Ge67–Ti209": 2.58, "Si70–Ti209": 2.58, "Si73–Ti209": 2.87, "Si75–Ti209": 2.51, "Si76–Ti209": 2.88, "Si80–Ti209": 2.52, "Si81–Ti209": 2.57, "Ge91–Ti209": 2.57, "Si96–H210": 1.48}}, {"eV_higher": 0.52, "net_spin_moment_mu_B": 0, "new_bonds_angstrom": {"Ge59–Ti209": 2.94, "Ge67–Ti209": 2.54, "Si70–Ti209": 2.57, "Si73–Ti209": 2.8, "Si75–Ti209": 2.54, "Si76–Ti209": 2.93, "Si80–Ti209": 2.46, "Si81–Ti209": 2.57, "Ge91–Ti209": 2.58, "Si96–H210": 1.48}}]}}, "charges_tried_and_not_held_with_the_passivant": {"HSE06": {"−2": "an electron lay in the stack's own empty states, wholly or in part"}, "r²SCAN": {"+3": "a hole lay in the stack's own filled states, wholly or in part", "−2": "an electron lay in the stack's own empty states, wholly or in part", "−3": "an electron lay in the stack's own empty states, wholly or in part", "−4": "an electron lay in the stack's own empty states, wholly or in part"}}, "binding_energy_in_a_second_code_eV": {"about": "r²SCAN single points on the same structures, against a free H atom, with both cells in charge 0 and no correction for their images.", "VASP 6.6.1": 2.15, "our DFT code": 2.15}, "run_times": ["r²SCAN relaxation in our DFT code, 25 runs (208 to 209 atoms): 37 to 507 s each on 16 vCPUs (AMD EPYC, AMD EPYC 9755, AMD EPYC 9R45, Intel Xeon, Intel Xeon 6975P-C, Intel Xeon Platinum 8488C).", "search of the defect's forms with the learned potential PET-MAD, 7 runs (208 to 209 atoms): 213 to 633 s each on 16 vCPUs (AMD EPYC, Intel Xeon).", "r²SCAN single point with a search for lower states in our DFT code, 4 runs (208 to 209 atoms): 89 to 239 s each on 16 vCPUs (AMD EPYC, AMD EPYC 9R45, Intel Xeon 6975P-C).", "r²SCAN rough single points on the proposed forms in our DFT code, 19 runs (208 to 209 atoms): 28 to 177 s each on 16 vCPUs (AMD EPYC, AMD EPYC 9755, Intel Xeon, Intel Xeon 6975P-C, Intel Xeon Platinum 8488C).", "r²SCAN relaxation in our DFT code, 109 runs (208 to 209 atoms): 11 to 40 s each on one H100.", "relaxations with a learned potential, and not DFT, 21 runs (208 to 209 atoms): 5 to 14 s each on one shared H100.", "r²SCAN single point with a search for lower states in our DFT code, 16 runs (208 to 209 atoms): 13 to 40 s each on one H100.", "HSE06 relaxation in our DFT code, 8 runs (208 to 209 atoms): 219 to 1,357 s each on 16 vCPUs (AMD EPYC, AMD EPYC 9755, AMD EPYC 9R45, Intel Xeon, Intel Xeon 6975P-C).", "HSE06 single point with a search for lower states in our DFT code, 7 runs (208 to 209 atoms): 32 to 59 s each on one H100.", "HSE06 relaxation in our DFT code, 15 runs (208 to 209 atoms): 15 to 35 s each on one H100.", "HISS single point with a search for lower states in our DFT code, 6 runs (208 to 209 atoms): 55 to 111 s each on one H100.", "HISS single point with a search for lower states in our DFT code (208 atoms): 58 s on one H200.", "TASK single point with a search for lower states in our DFT code, 6 runs (208 to 209 atoms): 16 to 21 s each on one H100.", "TASK single point with a search for lower states in our DFT code (208 atoms): 91 s on 16 vCPUs (AMD EPYC).", "r²SCAN displacements of hydrogen in our DFT code (209 atoms): 1,418 s on 16 vCPUs (Intel Xeon 6975P-C).", "HSE06 single point with a search for lower states in our DFT code, 3 runs (209 atoms): 539 to 1,024 s each on 32 vCPUs (AMD EPYC 9755, Intel Xeon)."]}